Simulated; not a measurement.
{"series": "Sn on In in InSb", "what_changes": "the dopant's concentration, and with it the shape of its ordered array", "about": "These values are gathered from the members' own records, and the series may have further members that aren't given here. A pair of members is compared in the methods that have both. The methods disagree on it if two put it in opposite orders, each by more than any stated margin, and it's otherwise too close to tell if one is within that margin. Signs are counted likewise. A percentage is null where the mean size is within the margin. Agreement between methods doesn't show that they're right.", "quantities": [{"quantity": "free electrons for each dopant, with holes negative", "methods_and_checks": ["Plane-wave PAW calculations in VASP 6.6.1 (our patched build) of ordered supercells with the undoped lattice, on r²SCAN's structures (with rVV10 in a layered host), with no spin–orbit coupling. Our own script unfolds their bands onto the host's."], "members": [{"member": "1.56% of the In sites (2.3×10²⁰ cm⁻³)", "r²SCAN": 1.0, "TASK": 1.0, "LAK": 1.0}, {"member": "3.12% of the In sites (4.5×10²⁰ cm⁻³)", "note": "In HSE06, r²SCAN, TASK and LAK its effect on the Fermi level is uncertain.", "HSE06": 1.0, "r²SCAN": 1.0, "TASK": 1.0, "LAK": 1.0}, {"member": "6.25% of the In sites (9.0×10²⁰ cm⁻³)", "note": "In HSE06, r²SCAN, TASK and LAK it mixes so much with the band that its mass is rough.", "HSE06": 1.0, "r²SCAN": 1.0, "TASK": 1.0, "LAK": 1.0}], "agreement": {"margin": 0.15, "all methods": {"on_each_member's_sign": {"agree": 3, "disagree": 0}, "on_each_pair's_order": {"agree": 0, "disagree": 0, "too_close_to_tell": 3}}, "TASK against r²SCAN": {"on_each_member's_sign": {"agree": 3, "disagree": 0}, "on_each_pair's_order": {"agree": 0, "disagree": 0, "too_close_to_tell": 3}, "mean_difference": 0.0, "mean_absolute_difference_as_percent_of_the_mean_size": 0.0, "mean_absolute_difference_in_changes_between_members_as_percent_of_their_mean_size": null}, "LAK against r²SCAN": {"on_each_member's_sign": {"agree": 3, "disagree": 0}, "on_each_pair's_order": {"agree": 0, "disagree": 0, "too_close_to_tell": 3}, "mean_difference": 0.0, "mean_absolute_difference_as_percent_of_the_mean_size": 0.0, "mean_absolute_difference_in_changes_between_members_as_percent_of_their_mean_size": null}, "HSE06 against r²SCAN": {"on_each_member's_sign": {"agree": 2, "disagree": 0}, "on_each_pair's_order": {"agree": 0, "disagree": 0, "too_close_to_tell": 1}, "mean_difference": 0.0, "mean_absolute_difference_as_percent_of_the_mean_size": 0.0, "mean_absolute_difference_in_changes_between_members_as_percent_of_their_mean_size": null}}}, {"quantity": "the change in the gap between the host's band edges, at the undoped lattice, in eV", "methods_and_checks": ["Plane-wave PAW calculations in VASP 6.6.1 (our patched build) of ordered supercells with the undoped lattice, on r²SCAN's structures (with rVV10 in a layered host), with no spin–orbit coupling. Our own script unfolds their bands onto the host's. None of these functionals has the carriers' dynamical screening, which narrows a real doped crystal's gap, and only the hybrid has part of their exchange. The gap's narrowing by carriers missed our check: for Si in β-Ga₂O₃ and Zn in GaAs, HSE06 gave only about 12% of that inferred from measurements, and the meta-GGAs about 5%. For 11 isovalent dopants in tetrahedral hosts and In₂O₃, HSE06's change of gap, with the lattice free, always had the measured sign, and a median error of 0.02 eV, or 18% (15 to 34% in the meta-GGAs). It missed our check on the differences between one host's dopants. The array's shape matters. For 147 dopants in two shapes of cell, scaled to one concentration, r²SCAN's change of gap differed by a median of 0.012 eV (28% of it), and for one in ten by over 0.04 eV, or more than its own size. The edges are the host's own, at Γ and at Γ, and each is the mean of any states that the dopant splits, at one k-point of the cell. Its own states, a split-off one or another valley may lie further into the gap."], "members": [{"member": "1.56% of the In sites (2.3×10²⁰ cm⁻³)", "r²SCAN": -0.041, "TASK": -0.053, "LAK": -0.048}, {"member": "3.12% of the In sites (4.5×10²⁰ cm⁻³)", "note": "In HSE06, r²SCAN, TASK and LAK its effect on the Fermi level is uncertain.", "HSE06": -0.083, "r²SCAN": -0.067, "TASK": -0.087, "LAK": -0.078}, {"member": "6.25% of the In sites (9.0×10²⁰ cm⁻³)", "note": "In HSE06, r²SCAN, TASK and LAK it mixes so much with the band that its mass is rough.", "HSE06": -0.14, "r²SCAN": -0.105, "TASK": -0.142, "LAK": -0.119}], "agreement": {"margin": 0.01, "all methods": {"on_each_member's_sign": {"agree": 3, "disagree": 0}, "on_each_pair's_order": {"agree": 3, "disagree": 0}}, "TASK against r²SCAN": {"on_each_member's_sign": {"agree": 3, "disagree": 0}, "on_each_pair's_order": {"agree": 3, "disagree": 0}, "mean_difference": -0.023, "mean_absolute_difference_as_percent_of_the_mean_size": 32.4, "mean_absolute_difference_in_changes_between_members_as_percent_of_their_mean_size": 39.1}, "LAK against r²SCAN": {"on_each_member's_sign": {"agree": 3, "disagree": 0}, "on_each_pair's_order": {"agree": 3, "disagree": 0}, "mean_difference": -0.0107, "mean_absolute_difference_as_percent_of_the_mean_size": 15.0, "mean_absolute_difference_in_changes_between_members_as_percent_of_their_mean_size": 10.9}, "HSE06 against r²SCAN": {"on_each_member's_sign": {"agree": 2, "disagree": 0}, "on_each_pair's_order": {"agree": 1, "disagree": 0}, "mean_difference": -0.0255, "mean_absolute_difference_as_percent_of_the_mean_size": 29.7, "mean_absolute_difference_in_changes_between_members_as_percent_of_their_mean_size": 50.0}}}, {"quantity": "the Fermi level's depth into the conduction band, in eV", "methods_and_checks": ["Plane-wave PAW calculations in VASP 6.6.1 (our patched build) of ordered supercells with the undoped lattice, on r²SCAN's structures (with rVV10 in a layered host), with no spin–orbit coupling. Our own script unfolds their bands onto the host's. The rise of the absorption edge, or of the Fermi level over the valence edge, missed our check: for 10 donors in oxides and GaN, HSE06's was always above the measured one, by a median of 0.24 eV, or 82%, and the meta-GGAs' by 0.23 to 0.29 eV. It had the right order in 39 of the 41 pairs of one lab's samples that differ by over 0.05 eV. Between two shapes of cell, for 120 donors and acceptors in r²SCAN, the dopant's effect on the Fermi level differed by a median of 0.006 eV (2% of its depth), and for one in ten by over 0.04 eV (9%). Its effect on the mass differed by under 4% of the mass for nine in ten."], "members": [{"member": "1.56% of the In sites (2.3×10²⁰ cm⁻³)", "r²SCAN": 0.859, "TASK": 0.924, "LAK": 0.785}, {"member": "3.12% of the In sites (4.5×10²⁰ cm⁻³)", "note": "In HSE06, r²SCAN, TASK and LAK its effect on the Fermi level is uncertain.", "HSE06": 1.007, "r²SCAN": 0.967, "TASK": 1.019, "LAK": 0.896}, {"member": "6.25% of the In sites (9.0×10²⁰ cm⁻³)", "note": "In HSE06, r²SCAN, TASK and LAK it mixes so much with the band that its mass is rough.", "HSE06": 1.071, "r²SCAN": 1.026, "TASK": 1.033, "LAK": 0.941}], "agreement": {"margin": 0.03, "all methods": {"on_each_member's_sign": {"agree": 3, "disagree": 0}, "on_each_pair's_order": {"agree": 2, "disagree": 0, "too_close_to_tell": 1}}, "TASK against r²SCAN": {"on_each_member's_sign": {"agree": 3, "disagree": 0}, "on_each_pair's_order": {"agree": 2, "disagree": 0, "too_close_to_tell": 1}, "mean_difference": 0.0413, "mean_absolute_difference_as_percent_of_the_mean_size": 4.3, "mean_absolute_difference_in_changes_between_members_as_percent_of_their_mean_size": 34.7}, "LAK against r²SCAN": {"on_each_member's_sign": {"agree": 3, "disagree": 0}, "on_each_pair's_order": {"agree": 3, "disagree": 0}, "mean_difference": -0.0767, "mean_absolute_difference_as_percent_of_the_mean_size": 8.1, "mean_absolute_difference_in_changes_between_members_as_percent_of_their_mean_size": 8.4}, "HSE06 against r²SCAN": {"on_each_member's_sign": {"agree": 2, "disagree": 0}, "on_each_pair's_order": {"agree": 1, "disagree": 0}, "mean_difference": 0.0425, "mean_absolute_difference_as_percent_of_the_mean_size": 4.3, "mean_absolute_difference_in_changes_between_members_as_percent_of_their_mean_size": 8.5}}}, {"quantity": "the electrons' optical mass, in free electron masses", "methods_and_checks": ["Plane-wave PAW calculations in VASP 6.6.1 (our patched build) of ordered supercells with the undoped lattice, on r²SCAN's structures (with rVV10 in a layered host), with no spin–orbit coupling. Our own script unfolds their bands onto the host's. The masses missed our check against measured plasma energies: for 10 pairs of host and dopant, HSE06's median error was 32%, and the meta-GGAs' 19 to 34%. In HSE06, Mo in In₂O₃ got no mass, and counts as a miss. P in Ge was within 1%, Sn in In₂O₃ about 10% too light, C in GaAs 45% too heavy, and Nb in SrTiO₃ 65% too light. Two labs' masses for Al in ZnO themselves differ by a factor of 1.8. Between two shapes of cell, for 120 donors and acceptors in r²SCAN, the dopant's effect on the Fermi level differed by a median of 0.006 eV (2% of its depth), and for one in ten by over 0.04 eV (9%). Its effect on the mass differed by under 4% of the mass for nine in ten."], "members": [{"member": "1.56% of the In sites (2.3×10²⁰ cm⁻³)", "r²SCAN": 0.158, "TASK": 0.174, "LAK": 0.163}, {"member": "3.12% of the In sites (4.5×10²⁰ cm⁻³)", "note": "In HSE06, r²SCAN, TASK and LAK its effect on the Fermi level is uncertain.", "HSE06": 0.163, "r²SCAN": 0.177, "TASK": 0.178, "LAK": 0.172}, {"member": "6.25% of the In sites (9.0×10²⁰ cm⁻³)", "note": "In HSE06, r²SCAN, TASK and LAK it mixes so much with the band that its mass is rough.", "HSE06": 0.199, "r²SCAN": 0.204, "TASK": 0.218, "LAK": 0.209}], "agreement": {"margin": 0.02, "all methods": {"on_each_member's_sign": {"agree": 3, "disagree": 0}, "on_each_pair's_order": {"agree": 2, "disagree": 0, "too_close_to_tell": 1}}, "TASK against r²SCAN": {"on_each_member's_sign": {"agree": 3, "disagree": 0}, "on_each_pair's_order": {"agree": 2, "disagree": 0, "too_close_to_tell": 1}, "mean_difference": 0.0103, "mean_absolute_difference_as_percent_of_the_mean_size": 5.8, "mean_absolute_difference_in_changes_between_members_as_percent_of_their_mean_size": 32.6}, "LAK against r²SCAN": {"on_each_member's_sign": {"agree": 3, "disagree": 0}, "on_each_pair's_order": {"agree": 2, "disagree": 0, "too_close_to_tell": 1}, "mean_difference": 0.00167, "mean_absolute_difference_as_percent_of_the_mean_size": 2.8, "mean_absolute_difference_in_changes_between_members_as_percent_of_their_mean_size": 21.7}, "HSE06 against r²SCAN": {"on_each_member's_sign": {"agree": 2, "disagree": 0}, "on_each_pair's_order": {"agree": 1, "disagree": 0}, "mean_difference": -0.0095, "mean_absolute_difference_as_percent_of_the_mean_size": 5.0, "mean_absolute_difference_in_changes_between_members_as_percent_of_their_mean_size": 33.3}}}, {"quantity": "the electrons' optical mass over that of the undoped host's rigid bands with as many, less one, in %"}, {"quantity": "the rise of the vertical absorption edge with electrons, at the undoped lattice, in eV", "methods_and_checks": ["Plane-wave PAW calculations in VASP 6.6.1 (our patched build) of ordered supercells with the undoped lattice, on r²SCAN's structures (with rVV10 in a layered host), with no spin–orbit coupling. Our own script unfolds their bands onto the host's. None of these functionals has the carriers' dynamical screening, which narrows a real doped crystal's gap, and only the hybrid has part of their exchange. The rise of the absorption edge, or of the Fermi level over the valence edge, missed our check: for 10 donors in oxides and GaN, HSE06's was always above the measured one, by a median of 0.24 eV, or 82%, and the meta-GGAs' by 0.23 to 0.29 eV. It had the right order in 39 of the 41 pairs of one lab's samples that differ by over 0.05 eV."], "members": [{"member": "1.56% of the In sites (2.3×10²⁰ cm⁻³)", "r²SCAN": 0.853, "TASK": 0.923, "LAK": 0.772}, {"member": "3.12% of the In sites (4.5×10²⁰ cm⁻³)", "note": "In HSE06, r²SCAN, TASK and LAK its effect on the Fermi level is uncertain.", "HSE06": 0.977, "r²SCAN": 0.946, "TASK": 0.998, "LAK": 0.865}, {"member": "6.25% of the In sites (9.0×10²⁰ cm⁻³)", "note": "In HSE06, r²SCAN, TASK and LAK it mixes so much with the band that its mass is rough.", "HSE06": 1.004, "r²SCAN": 0.986, "TASK": 0.981, "LAK": 0.888}], "agreement": {"margin": 0.03, "all methods": {"on_each_member's_sign": {"agree": 3, "disagree": 0}, "on_each_pair's_order": {"agree": 2, "disagree": 0, "too_close_to_tell": 1}}, "TASK against r²SCAN": {"on_each_member's_sign": {"agree": 3, "disagree": 0}, "on_each_pair's_order": {"agree": 2, "disagree": 0, "too_close_to_tell": 1}, "mean_difference": 0.039, "mean_absolute_difference_as_percent_of_the_mean_size": 4.6, "mean_absolute_difference_in_changes_between_members_as_percent_of_their_mean_size": 56.4}, "LAK against r²SCAN": {"on_each_member's_sign": {"agree": 3, "disagree": 0}, "on_each_pair's_order": {"agree": 2, "disagree": 0, "too_close_to_tell": 1}, "mean_difference": -0.0867, "mean_absolute_difference_as_percent_of_the_mean_size": 9.3, "mean_absolute_difference_in_changes_between_members_as_percent_of_their_mean_size": 12.8}, "HSE06 against r²SCAN": {"on_each_member's_sign": {"agree": 2, "disagree": 0}, "on_each_pair's_order": {"agree": 0, "disagree": 0, "too_close_to_tell": 1}, "mean_difference": 0.0245, "mean_absolute_difference_as_percent_of_the_mean_size": 2.5, "mean_absolute_difference_in_changes_between_members_as_percent_of_their_mean_size": 32.5}}}, {"quantity": "the change in the gap once the lattice is free, in eV", "methods_and_checks": ["Plane-wave PAW calculations in VASP 6.6.1 (our patched build) of ordered supercells with the undoped lattice, on r²SCAN's structures (with rVV10 in a layered host), with no spin–orbit coupling. Our own script unfolds their bands onto the host's. None of these functionals has the carriers' dynamical screening, which narrows a real doped crystal's gap, and only the hybrid has part of their exchange. The gap's narrowing by carriers missed our check: for Si in β-Ga₂O₃ and Zn in GaAs, HSE06 gave only about 12% of that inferred from measurements, and the meta-GGAs about 5%. For 11 isovalent dopants in tetrahedral hosts and In₂O₃, HSE06's change of gap, with the lattice free, always had the measured sign, and a median error of 0.02 eV, or 18% (15 to 34% in the meta-GGAs). It missed our check on the differences between one host's dopants. The array's shape matters. For 147 dopants in two shapes of cell, scaled to one concentration, r²SCAN's change of gap differed by a median of 0.012 eV (28% of it), and for one in ten by over 0.04 eV, or more than its own size. The edges are the host's own, at Γ and at Γ, and each is the mean of any states that the dopant splits, at one k-point of the cell. Its own states, a split-off one or another valley may lie further into the gap. To that is added the undoped host's change of gap, in r²SCAN, under the strain that would free the doped cell."], "members": [{"member": "3.12% of the In sites (4.5×10²⁰ cm⁻³)", "note": "In HSE06, r²SCAN, TASK and LAK its effect on the Fermi level is uncertain.", "HSE06": -0.114, "r²SCAN": -0.097, "TASK": -0.117, "LAK": -0.108}, {"member": "6.25% of the In sites (9.0×10²⁰ cm⁻³)", "note": "In HSE06, r²SCAN, TASK and LAK it mixes so much with the band that its mass is rough.", "HSE06": -0.198, "r²SCAN": -0.162, "TASK": -0.2, "LAK": -0.177}], "agreement": {"margin": 0.01, "all methods": {"on_each_member's_sign": {"agree": 2, "disagree": 0}, "on_each_pair's_order": {"agree": 1, "disagree": 0}}, "r²SCAN against HSE06": {"on_each_member's_sign": {"agree": 2, "disagree": 0}, "on_each_pair's_order": {"agree": 1, "disagree": 0}, "mean_difference": 0.0265, "mean_absolute_difference_as_percent_of_the_mean_size": 17.0, "mean_absolute_difference_in_changes_between_members_as_percent_of_their_mean_size": 22.6}, "TASK against HSE06": {"on_each_member's_sign": {"agree": 2, "disagree": 0}, "on_each_pair's_order": {"agree": 1, "disagree": 0}, "mean_difference": -0.0025, "mean_absolute_difference_as_percent_of_the_mean_size": 1.6, "mean_absolute_difference_in_changes_between_members_as_percent_of_their_mean_size": 1.2}, "LAK against HSE06": {"on_each_member's_sign": {"agree": 2, "disagree": 0}, "on_each_pair's_order": {"agree": 1, "disagree": 0}, "mean_difference": 0.0135, "mean_absolute_difference_as_percent_of_the_mean_size": 8.7, "mean_absolute_difference_in_changes_between_members_as_percent_of_their_mean_size": 17.9}}}, {"quantity": "the lattice's mean linear strain over the dopants' density, in Å³", "methods_and_checks": ["r²SCAN in VASP 6.6.1 (our patched build): the stress of an ordered supercell, relaxed at the undoped lattice, over the host's stiffness. Against measured lattices, for 17 dopants in Si, Ge, diamond, GaAs, GaSb and two oxides, the median error in the strain over the dopants' density was 0.25 Å³, or 9%, with every sign right, which passed our check. In those oxides, Nb's in SrTiO₃ was 1% too large, and Sn's in In₂O₃ 37% too small. It has no layered host. "], "members": [{"member": "3.12% of the In sites (4.5×10²⁰ cm⁻³)", "note": "In HSE06, r²SCAN, TASK and LAK its effect on the Fermi level is uncertain.", "r²SCAN": 3.7}, {"member": "6.25% of the In sites (9.0×10²⁰ cm⁻³)", "note": "In HSE06, r²SCAN, TASK and LAK it mixes so much with the band that its mass is rough.", "r²SCAN": 3.51}]}]}